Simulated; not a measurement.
{"formula": "Y2Co12P7", "space_group": "P-6", "property": "surface energy and work function", "of": {"face": "(1 1 -2 0)", "terminations": ["CoP, with P at 0.44 Å beneath it as cut", "Co, with Y2P at 0.16 Å, Co at 0.28 Å and P at 0.96 Å beneath it as cut"]}, "method": {"name": "r²SCAN on a slab", "program": "dft", "known_error": "In our r²SCAN tests on four faces of Fe and Ni, work functions were 0.25 to 1.0 eV too low, and Fe's mean surface energy matched measurement; other magnets' are untested."}, "notes": ["The slab was started in the crystal's magnetic order, and no other was tried at the face.", "The surface stress is rough: in our test on one face of a metal, it went from 0.8 to 1.9 N/m with the mesh and the thickness.", "The moments are sizes, for each element's outermost atoms, however deep those lie. Each is within a sphere whose radius is about 0.4 of its atom's shortest bond, so a change in that bond at the face changes the value by that alone.", "The cut breaks 19.6 Co–Co (2.56 to 2.84 Å), 17.8 Co–P (2.11 to 2.57 Å), 17.8 Y–Co (2.93 to 3.16 Å) and 10.7 Y–P (2.81 to 2.84 Å) bonds per nm², for the two new faces together.", "The slab's two sides differ, so its energy and stress are their means, and any pair of numbers is in the order of the terminations.", "The slab is bare and stoichiometric. A learned potential (PET-OMat) chose its cut and starting positions, from which r²SCAN relaxed it, with its middle held. A reconstruction may have been missed, and no other thickness was tried.", "The remaining notes are on the crystal's structure and ground state.", "r²SCAN can give a metal moments that are too large, or that the real one lacks, and can choose the wrong order."], "caution": "Some of these results are doubtful; see the notes after them.", "values": {"mean_surface_energy_J_per_m2": 2.18, "work_function_eV": [4.59, 3.23], "mean_tensile_surface_stress_averaged_over_directions_N_per_m": 1.3, "outer_atoms_move_out_from_slab_middle_A": [{"P": -0.14, "Co": -0.14}, {"Co": -0.11}], "moment_within_spheres_of_topmost_atoms_μB": [{"Co": 1.28}, {"Co": 1.47}], "their_moment_within_spheres_in_the_crystal_μB": [{"Co": 0.46}, {"Co": 0.61}]}, "structure": {"cell": {"a": 8.904, "c": 3.633}, "sites": [["Y", "1a", 0, 0, 0], ["Y", "1d", "1/3", "2/3", 0.5], ["Co", "3j", 0.0943, 0.393, 0], ["Co", "3j", 0.3933, 0.2144, 0], ["Co", "3k", 0.05, 0.7652, 0.5], ["Co", "3k", 0.5474, 0.1214, 0.5], ["P", "1e", "2/3", "1/3", 0], ["P", "3j", 0.0779, 0.6346, 0], ["P", "3k", 0.2632, 0.0421, 0.5]], "relaxed_in": "r²SCAN", "starting_structure": "a calculated one from the Materials Cloud three-dimensional crystals database, as copied in the data set Massive Atomic Diversity", "slab": {"atoms": 63, "thickness_A": 13.4, "surface_cell": {"a": 3.63, "b": 15.42, "gamma": 90.0}}}, "ground_state": {"method": "r²SCAN", "program": "dft", "energy_above_hull_meV_per_atom": 0, "magnetic_order": "ferromagnetic"}, "notes_on_the_results": {"notes": ["Another cut of this face, which the learned potential puts about as low or lower, wasn't calculated to the end or failed a check."]}, "run_times": {"this_property": ["The learned potential PET-OMat, first guess at the structure, which DFT may not use (21 atoms): 8 s on 4 vCPUs (AMD EPYC).", "The learned potential PET-OMat, screening and relaxations of candidate slabs, 5 runs: from 43 s (at most 96 atoms, 1 face) to 2.5 min (at most 96 atoms, 8 faces) on 16 vCPUs, summing to 8.8 min.", "r²SCAN relaxation in a fixed cell, 4 runs (spin-polarised, cell with vacuum): from 3.7 min (42 atoms, 50 k-points, 6 steps) to 7.0 min (63 atoms, 30 k-points, 6 steps) on 16 vCPUs (AMD EPYC), summing to 21 min.", "r²SCAN single point, 7 runs (spin-polarised): from 59 s (21 atoms, 882 k-points) to 8.1 min (63 atoms, 60 k-points, cell with vacuum) on 16 vCPUs (AMD EPYC), summing to 29 min.", "Together these used 16 vCPU-hours.", "These runs were for 4 cuts of its faces together."]}}